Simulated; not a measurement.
{"formula": "CsRb2CrF6", "space_group": "P-1", "property": "refractive index and optical absorption", "method": {"name": "r²SCAN+U by independent particles, moved to HSE06's gap, without excitons, local fields, phonons or spin–orbit coupling", "program": "dft", "known_error": "We have no test on magnets, and in our tests on 54 other crystals with direct gaps over 1.2 eV, it missed the refractive index measured below the gap by 3% on average."}, "notes": ["In a magnet one shift for all transitions is crude, and those within an ion's own shell, which colour many such crystals, are missing.", "The onsets share the error of HSE06's gap. In our tests on 44 magnetic insulators of 3d metals, HSE06 missed the measured gap, mostly an edge of absorption, by 0.7 eV on average, and was usually too wide.", "Coordinates of k are in the reciprocal axes of the conventional cell.", "The remaining notes are on the crystal's structure and ground state.", "In our tests on five chlorides and bromides, the gap in r²SCAN with a U was up to 1.5 eV too narrow. We have tested no fluoride, whose gap may be several eV too narrow.", "r²SCAN+U can choose the wrong magnetic order, or give one to a crystal that really has none."], "caution": "Some of these results are doubtful; see the notes after them.", "values": {"refractive_index_at_long_wavelengths": 1.47, "electronic_permittivity": 2.15, "refractive_index_at_589_nm": 1.48, "birefringence_at_long_wavelengths": 0.002, "birefringence_at_589_nm": 0.003, "abbe_number": 82, "onset_of_direct_absorption_at_1_per_μm_eV": 8.32, "onset_above_band_gap_eV": 2.37, "onset_of_direct_absorption_at_10_per_μm_eV": 8.6, "direct_absorption_at_589_nm_per_μm": 0, "efficiency_of_an_ideal_solar_cell_0.5_μm_thick_by_direct_absorption_percent": 0.0}, "structure": {"cell": {"a": 6.204, "b": 6.449, "c": 6.498, "alpha": 63.48, "beta": 62.9, "gamma": 62.19}, "sites": [["Cs", "1a", 0, 0, 0], ["Rb", "2i", 0.2467, 0.2593, 0.2716], ["Cr", "1h", 0.5, 0.5, 0.5], ["F", "2i", 0.2257, 0.366, 0.6572], ["F", "2i", 0.2696, 0.7893, 0.6016], ["F", "2i", 0.4121, 0.6505, 0.2052]], "relaxed_in": "r²SCAN+U (U = 1 eV on Cr)", "starting_structure": "a calculated one from the Alexandria database"}, "ground_state": {"method": "r²SCAN+U", "program": "dft", "energy_above_hull_meV_per_atom": 36, "magnetic_order": "ferromagnetic", "kind_of_order_is_decided_in_this_method": false}, "notes_on_the_results": {"notes": ["Every transition is moved up by 1.75 eV, which makes the least direct gap 5.98 eV, as in HSE06. The band gap in HSE06 is 5.95 eV, and without phonons nothing is absorbed between the two.", "The transition across r²SCAN+U's least direct gap, at the zone-boundary point k = (0.5, 0.5, 0), is forbidden or nearly so: its Kane energy 2|p|²/m is under 0.01 eV. The first transition at that point whose mean Kane energy is 1 eV or more lies 2.60 eV higher.", "Direct absorption that is under 1 per μm, but can still matter in a thick piece, begins at the least direct gap of 5.98 eV.", "Some polarisation reaches 1 per μm at 7.94 eV, but from 8.10 to 8.31 eV none does, and only at 8.33 eV do they all. The first polarisation lies at 55° from c and the last at 11° from a, 62° apart. In between, the strongest absorption falls back to 0.61 per μm, at 8.17 eV.", "Up to 13 eV, the mean ε₂, smoothed by 0.1 eV, has peaks of 1.5 at 8.8 eV, 3.0 at 9.8 eV and 1.7 at 11.3 eV.", "A weaker band lies below the main absorption, and the onset at 1 per μm may be either's.", "The remaining notes are on the crystal's structure and ground state.", "The magnetic order is undecided, since the lowest states are too close to rank with confidence.", "The gap depends on the order: in r²SCAN+U and on the same k-points, another state, with opposed spins and no net moment, has a gap that is 0.09 eV wider."]}, "run_times": {"this_property": ["HSE06 single point with band energies (10 atoms, 3×3×3 k-mesh, bands at 8 k-points, spin-polarised): 17 s on 16 vCPUs (Intel Xeon).", "r²SCAN+U single point with independent-particle optics (10 atoms, 6×6×6 k-mesh, 87 bands, k·p interpolation between the k-points, spin-polarised): 68 s on 16 vCPUs (Intel Xeon).", "r²SCAN+U single point with independent-particle optics (10 atoms, 6×6×6 k-mesh, 1 k-point for the optics, 26 empty bands, spin-polarised): 67 s on 16 vCPUs (Intel Xeon).", "Together these used 41 vCPU-minutes."]}}